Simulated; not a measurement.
{"formula": "Ba2Hf3O8", "space_group": "C2/m", "property": "band gap", "method": {"name": "HSE06, without phonons or spin–orbit coupling, but for the values that name the coupling", "program": "dft"}, "notes": ["HSE06's band edges were sought on its k-mesh, at points where the ground state's bands lie at or near their edges, and where its own levels pointed to a narrower gap. So a place that symmetry doesn't fix is usually taken from those bands, and is only rough.", "The change that spin–orbit coupling makes to the gap is from HSE06 made self-consistent with it.", "Coordinates of k are in the reciprocal axes of the conventional cell."], "values": {"band_gap_eV": 5.7, "gap_type": "indirect", "valence_top_at": "near k = (0, 0.42, 0)", "conduction_bottom_at": "Γ", "least_direct_gap_eV": 5.77, "least_direct_gap_at": "Γ", "band_gap_with_spin_orbit_eV": 5.7, "least_direct_gap_with_spin_orbit_eV": 5.75}, "structure": {"cell": {"a": 12.556, "b": 6.561, "c": 5.521, "beta": 110.33}, "sites": [["Ba", "4i", 0.2811, 0, 0.8343], ["Hf", "2a", 0, 0, 0], ["Hf", "4h", 0, 0.2616, 0.5], ["O", "4i", 0.0907, 0, 0.402], ["O", "4i", 0.3995, 0, 0.5268], ["O", "8j", 0.0947, 0.2153, 0.8855]], "relaxed_in": "r²SCAN", "starting_structure": "a calculated one from the Alexandria database"}, "ground_state": {"method": "r²SCAN", "program": "dft", "energy_above_hull_meV_per_atom": 104, "band_gap_eV": 4.68, "band_gap_with_spin_orbit_eV": 4.68, "magnetic_order": "none"}, "notes_on_the_results": {"on_the_method": {"known_error": "In our tests on crystals other than halides to which it gave 4 to 6 eV, HSE06 missed 14 measured band gaps by 0.4 eV on average, nearly always too narrow, and 28 edges of absorption by as much, either way."}}, "run_times": {"this_property": ["HSE06 single point with band energies, 2 runs (13 atoms): 12 s (24 k-points, bands at 1 k-point) and 15 s (30 k-points, bands at 5 k-points) on 16 vCPUs.", "HSE06+SOC single point with band energies (13 atoms, 24 k-points, bands at 1 k-point): 85 s on 16 vCPUs (AMD EPYC).", "Together these used 30 vCPU-minutes."]}}